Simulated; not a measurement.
{"formula": "SrZn4Si2", "space_group": "Cmmm", "property": "plasma frequency and Fermi velocity", "method": {"name": "r²SCAN", "program": "The DFT code and BoltzTraP2 26.3.1", "known_error": "In our tests on 28 metals, its plasma frequencies missed the measured ones by 13% in the median and were mostly too high, most of all in the magnets Fe and FeSn, at 1.7 and 2.6 times the measured."}, "notes": ["BoltzTraP2 interpolated the bands from 735 irreducible k-points. The sums over the Fermi surface are at 300 K, without spin–orbit coupling. The plasma frequency is Drude's, unscreened. All electrons are taken to have one mean free path λ, which isn't calculated. Correlations that make electrons heavier are left out."], "structure": {"cell": {"a": 4.171, "b": 14.288, "c": 4.15}, "sites": [["Sr", "2a", 0, 0, 0], ["Zn", "4i", 0, 0.3089, 0], ["Zn", "4j", 0, 0.1837, 0.5], ["Si", "4j", 0, 0.412, 0.5]], "relaxed_in": "r²SCAN", "starting_structure": "a calculated one from the Alexandria database"}, "values": {"plasma_frequency_eV": 5.39, "rms_fermi_velocity_1e5_m_per_s": 9.39, "resistivity_times_mean_free_path_1e-16_ohm_m2": 16.8, "lowest_plasma_frequency_eV": 4.78, "highest_plasma_frequency_eV": 5.8, "resistivity_times_mean_free_path_along_best_axis_1e-16_ohm_m2": 15.6, "resistivity_times_mean_free_path_along_worst_axis_1e-16_ohm_m2": 19.3}, "ground_state": {"method": "r²SCAN", "program": "dft", "energy_above_hull_meV_per_atom": 90, "magnetic_order": "none"}, "notes_on_the_results": {"notes": ["The plasma frequency is 5.80 eV along b, 5.54 along a and 4.78 along c, with a root mean square of 5.39. On their own k-mesh, these sums have 0.22 states per eV and atom at the Fermi level.", "The resistivity times λ is 15.6 × 10⁻¹⁶ Ω m² along b, 16.0 along a and 19.3 along c, with a harmonic mean of 16.8."]}, "run_times": {"this_property": ["r²SCAN single point with band energies (7 atoms, 400 k-points, bands at 116 k-points): 11 s on 4 vCPUs (AMD EPYC).", "r²SCAN single point with band energies, 4 runs (7 atoms, 400 k-points): from 6 s (bands at 290 k-points) to 9 s (bands at 735 k-points) on 16 vCPUs, summing to 31 s.", "BoltzTraP2, band interpolation and Boltzmann transport, 3 runs (7 atoms, 4 bands): from 13 s (116 irreducible k-points) to 17 s (735 irreducible k-points) on 4 vCPUs (AMD EPYC), summing to 44 s.", "Together these used 12 vCPU-minutes."]}}